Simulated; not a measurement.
{"formula": "SrCo2GeAs", "space_group": "I4mm", "property": "plasma frequency and Fermi velocity", "method": {"name": "r²SCAN", "program": "The DFT code and BoltzTraP2 26.3.1", "known_error": "In our tests on 28 metals, its plasma frequencies missed the measured ones by 13% in the median and were mostly too high, most of all in the magnets Fe and FeSn, at 1.7 and 2.6 times the measured."}, "notes": ["BoltzTraP2 interpolated the bands from 492 irreducible k-points. The sums over the Fermi surface are at 300 K, without spin–orbit coupling, averaged over magnetic domains. The plasma frequency is Drude's, unscreened. All electrons are taken to have one mean free path λ, which isn't calculated. Correlations that make electrons heavier are left out.", "These are the figures of the magnetic order that is given, and can change much with that order.", "The remaining notes are on the crystal's structure and ground state.", "r²SCAN puts the magnetic metals Cr, Fe and Co too low in energy beside many of their compounds, so one that has been made can seem unstable, most of all where that element is among its competing phases.", "r²SCAN can give a metal moments that are too large, or that the real one lacks, and can choose the wrong order."], "caution": "The crystal's structure or ground state is in some doubt; see the notes after the results.", "structure": {"cell": {"a": 4.044, "c": 10.887}, "sites": [["Sr", "2a", 0, 0, 0], ["Co", "4b", 0, 0.5, 0.2473], ["Ge", "2a", 0, 0, 0.3531], ["As", "2a", 0, 0, 0.6417]], "relaxed_in": "r²SCAN", "starting_structure": "a calculated one from the Open Quantum Materials Database"}, "values": {"plasma_frequency_eV": 3.01, "rms_fermi_velocity_1e5_m_per_s": 3.76, "resistivity_times_mean_free_path_1e-16_ohm_m2": 21.7, "lowest_plasma_frequency_eV": 2.98, "highest_plasma_frequency_eV": 3.02, "resistivity_times_mean_free_path_along_best_axis_1e-16_ohm_m2": 21.1, "resistivity_times_mean_free_path_along_worst_axis_1e-16_ohm_m2": 23.0}, "ground_state": {"method": "r²SCAN", "program": "dft", "energy_above_hull_meV_per_atom": 80, "magnetic_order": "antiferromagnetic"}, "notes_on_the_results": {"notes": ["The plasma frequency is 3.02 eV in the ab plane and 2.98 along c, with a root mean square of 3.01. On their own k-mesh, these sums have 0.44 states per eV and atom at the Fermi level.", "The resistivity times λ is 21.1 × 10⁻¹⁶ Ω m² in the ab plane and 23.0 along c, with a harmonic mean of 21.7.", "The remaining notes are on the crystal's structure and ground state.", "In its magnetic order, a distortion strains the crystal by up to 1.4%, which is averaged out in the structure that is given."]}, "run_times": {"this_property": ["r²SCAN single point with band energies, 5 runs (10 atoms, 576 k-points, spin-polarised): from 25 s (bands at 84 k-points) to 78 s (bands at 492 k-points) on 16 vCPUs (AMD EPYC), summing to 4.5 min.", "BoltzTraP2, band interpolation and Boltzmann transport, 3 runs (10 atoms, 12 bands): from 4 s (84 irreducible k-points) to 4 s (492 irreducible k-points) on 4 vCPUs (AMD EPYC), summing to 12 s.", "Together these used 74 vCPU-minutes."]}}